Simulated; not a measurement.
{"reaction": "Hf(NMe2)3(acac) → Hf(NMe2)2(acac) + NMe2", "what": "Loss of NMe2 from (acetylacetonato)tris(dimethylamido)hafnium as a radical, in the gas", "ligands": {"NMe2": "dimethylamido", "acac": "acetylacetonato"}, "about": "Each species is calculated as one uncharged molecule in vacuum, in its lowest form found, whatever its form in a real solid, liquid or vapour. Molecules are chosen to fill series, and some have never been made.", "series": ["Loss of NMe2 from M(NMe2)3(acac) as a radical, in the gas", "Loss of NMe2 from Hf(NMe2)3Z as a radical, in the gas"], "method": {"program": "The DFT code, in Gaussian basis sets, with all electrons and scalar relativity (X2C).", "structures": "Shapes, conformers and spins were searched with the learned potential OrbMol-v2. The lowest few of each spin were then relaxed in PBE0-D3(BJ), which also gave the harmonic vibrations. That used x2c-TZVPPall on C and H, and the energies' basis on other atoms.", "energies": "Single points on those structures, each with a search for lower electronic states, in x2c-TZVPPall (quadruple zeta from K on) with added diffuse functions, and with no counterpoise correction. Open shells are unrestricted, and so is a singlet where that lowers it. Each species has the spin that is lowest in ωB97M-V, which is the main method. ωB97M(2) is a double hybrid. Its second-order term can fail badly for a partly filled d shell, above all in the first row.", "thermal_terms": "An ideal gas at 1 bar, of rigid rotors with PBE0-D3(BJ)'s unscaled harmonic vibrations. The entropy of modes under about 100 cm⁻¹ is damped by Grimme's formula. Only one conformer counts, so entropies and free energies of floppy molecules are rough. All the methods share these terms, and the spin–orbit shift.", "charges_and_bond_orders": "Intrinsic charges and spin populations come from the DFT code's own form of intrinsic atomic orbitals, and bond orders are Wiberg–Mayer indices in similar orbitals.", "spin_orbit_coupling": "Its shift is that of self-consistent two-component PBE0, in a triple-zeta basis with spin–orbit core potentials on heavy atoms. A light degenerate radical has its first-order lowering instead, and a free F, Cl or Br atom has its hydride's shift plus that lowering (an atom's from the DFT code's built-in PBE atom)."}, "check_against_measurements": "This reaction counts as unchecked, as the check had too few cases like it. On 30 measured transition metals' bond enthalpies (nearly all to F, Cl or methyl, and none of them to Zr or Hf), ωB97M-V is off by a mean of 18 kJ/mol (4.8%), and passes the marks that were set beforehand.", "check_of_the_search": "Of 139 random reactions that were searched again, with 2.5 times the effort and other random starts, 0 of 263 species and 2 of 32 saddles came out over 4 kJ/mol lower. The largest fall in a barrier was 41 kJ/mol (13%). The reaction enthalpies moved by a mean of 0.1 kJ/mol (0.04%). That leaves out 1 whose repeat hadn't ended.", "products_less_reactants": {"enthalpy_at_298_K_kJ_per_mol": {"ωB97M-V": 312.9, "PBE0-D3(BJ)": 282.8, "r²SCAN-D4": 273.0, "ωB97M(2)": 321.3}, "agreement": "The 4 values agree on its sign. They span 48 kJ/mol, or 15% of ωB97M-V's.", "its_parts_kJ_per_mol": {"ωB97M-V electronic energy": 329.1, "spin–orbit shift": -0.4, "PBE0-D3(BJ) zero-point energy": -17.8, "heating to 298 K": 2.0}, "PBE0-D3(BJ)_entropy_at_298_K_J_per_mol_K": 205, "ωB97M-V_Gibbs_energy_at_1_bar_kJ_per_mol": {"298 K": 252, "500 K": 210, "700 K": 168}, "D3(BJ)_dispersion's_part_of_PBE0's_value_kJ_per_mol": 23.7}, "the_broken_bond_in_PBE0-D3(BJ)": {"ligand": "NMe2", "distances_Å": {"Hf–N": 2.046}, "bond_order": 0.93, "relaxed_force_constant_N_per_m": 289, "ligand's_intrinsic_charge_e": -0.36, "ligand's_Bader_charge_e": -0.61, "electronic_energy_to_part_the_unrelaxed_fragments_kJ_per_mol": 392, "their_relaxation_afterwards_kJ_per_mol": {"the rest": -93, "the ligand": -1}}, "ceilings_on_the_rate": {"method": "A rough ceiling, as no path was searched: the equilibrium constant, times the rate at which the two products would rejoin if every collision of hard spheres 5 Å across did so, and at most kT/h. A barrier to rejoining, a change of spin or the need to line up makes the real rate lower, perhaps by powers of ten. It's the forward rate alone, in the high-pressure limit, so a small molecule at a reactor's pressure can be far slower, and a surface far faster. The rates aren't checked against measurements, and an error of 10 kJ/mol changes one 8-fold at 300 °C. The methods share their entropies, whose error can be tenfold too, and isn't in the spread.", "200 °C": {"log10_of_the_rate_per_s": {"ωB97M-V": -14.0, "PBE0-D3(BJ)": -10.7, "r²SCAN-D4": -9.6, "ωB97M(2)": -14.9}, "spread_across_methods_in_powers_of_ten": 5.3, "in_ωB97M-V": {"set_by": "the products' parting", "ΔH_kJ_per_mol": 312, "log10_of_the_prefactor_of_exp(−ΔH/RT)_per_s": 20.4}}, "300 °C": {"log10_of_the_rate_per_s": {"ωB97M-V": -8.0, "PBE0-D3(BJ)": -5.2, "r²SCAN-D4": -4.4, "ωB97M(2)": -8.8}, "spread_across_methods_in_powers_of_ten": 4.4, "in_ωB97M-V": {"set_by": "the products' parting", "ΔH_kJ_per_mol": 311, "log10_of_the_prefactor_of_exp(−ΔH/RT)_per_s": 20.3}}, "400 °C": {"log10_of_the_rate_per_s": {"ωB97M-V": -3.8, "PBE0-D3(BJ)": -1.5, "r²SCAN-D4": -0.7, "ωB97M(2)": -4.4}, "spread_across_methods_in_powers_of_ten": 3.7, "in_ωB97M-V": {"set_by": "the products' parting", "ΔH_kJ_per_mol": 310, "log10_of_the_prefactor_of_exp(−ΔH/RT)_per_s": 20.3}}}, "species": [{"species": "Hf(NMe2)3(acac)", "name": "(acetylacetonato)tris(dimethylamido)hafnium", "formula": "C11H25HfN3O2", "spin": "singlet", "starts_relaxed": {"by the learned potential": 32, "by DFT, until clearly higher": 2}, "in_PBE0-D3(BJ)": {"bonds_to_the_centre": [{"ligand": "NMe2", "count": 3, "distances_Å": {"Hf–N": 2.046}, "bond_order": 0.93, "relaxed_force_constant_N_per_m": 289, "ligand's_intrinsic_charge_e": -0.36}, {"ligand": "acac", "count": 1, "binds": "by 2 of its 2 possible donor atoms", "distances_Å": {"Hf–O": [2.152, 2.16]}, "sum_of_those_bonds'_orders": 0.93, "ligand's_intrinsic_charge_e": -0.4}], "angles_degrees": {"N–Hf–N": [101, 112], "N–Hf–O": [83, 90, 123, 159], "O–Hf–O": [76]}, "centre's_charge_e": {"intrinsic": 1.46, "Bader": 2.56}, "dipole_moment_D": 3.44, "highest_filled_level_eV": -5.36, "orbital_gap_eV": 3.73, "zero_point_energy_kJ_per_mol": 937.8, "entropy_at_298_K_J_per_mol_K": 682, "strongest_harmonic_infrared_bands_[cm⁻¹,km/mol]": [[991, 353], [1585, 459], [1660, 737], [2959, 675], [2988, 330]], "atoms_Å": "Hf 0.000 0.000 0.000; C -3.071 0.152 0.480; N -1.786 -0.300 0.951; C -1.911 -0.966 2.224; H -3.775 -0.686 0.363; H -3.537 0.863 1.180; H -2.979 0.647 -0.488; H -0.945 -1.332 2.577; H -2.585 -1.833 2.162; H -2.317 -0.296 2.997; C 1.738 0.451 2.511; N 1.372 0.928 1.200; C 2.068 2.150 0.885; H 2.821 0.267 2.586; H 1.479 1.178 3.296; H 1.233 -0.487 2.747; H 3.159 2.010 0.908; H 1.834 2.951 1.604; H 1.799 2.505 -0.111; C -0.458 1.726 -2.704; N -0.488 1.515 -1.285; C -0.996 2.678 -0.592; H -1.461 1.942 -3.104; H 0.180 2.582 -2.975; H -0.074 0.842 -3.210; H -0.374 3.567 -0.774; H -2.021 2.926 -0.904; H -1.019 2.516 0.492; C 1.216 -2.363 -3.613; C 1.009 -2.141 -2.149; O 0.540 -1.006 -1.824; C 1.326 -3.146 -1.238; C 1.152 -2.988 0.139; C 1.507 -4.096 1.078; O 0.698 -1.933 0.665; H 1.618 -3.350 -3.833; H 0.264 -2.233 -4.132; H 1.895 -1.599 -3.997; H 1.721 -4.079 -1.610; H 2.255 -3.736 1.787; H 1.890 -4.974 0.560; H 0.623 -4.370 1.656"}}, {"species": "Hf(NMe2)2(acac)", "name": "(acetylacetonato)bis(dimethylamido)hafnium", "formula": "C9H19HfN2O2", "spin": "doublet", "⟨S²⟩_in_ωB97M-V": 0.776, "starts_relaxed": {"by the learned potential": 32, "by DFT, until clearly higher": 1}, "in_PBE0-D3(BJ)": {"bonds_to_the_centre": [{"ligand": "NMe2", "count": 2, "distances_Å": {"Hf–N": 2.03}, "bond_order": 0.94, "relaxed_force_constant_N_per_m": 310, "ligand's_intrinsic_charge_e": -0.34}, {"ligand": "acac", "count": 1, "binds": "by 2 of its 2 possible donor atoms", "distances_Å": {"Hf–O": [1.95, 1.966]}, "sum_of_those_bonds'_orders": 1.73, "ligand's_intrinsic_charge_e": -0.85}], "angles_degrees": {"N–Hf–N": [111], "N–Hf–O": [110, 112, 114, 116], "O–Hf–O": [92]}, "centre's_charge_e": {"intrinsic": 1.51, "Bader": 2.53}, "centre's_intrinsic_spin_population": 0.09, "dipole_moment_D": 1.25, "highest_filled_level_eV": -3.82, "orbital_gap_eV": 2.86, "zero_point_energy_kJ_per_mol": 717.3, "entropy_at_298_K_J_per_mol_K": 608, "strongest_harmonic_infrared_bands_[cm⁻¹,km/mol]": [[985, 176], [1295, 195], [1410, 183], [2970, 356], [3008, 158]], "atoms_Å": "Hf 0.000 0.000 0.000; C -0.509 -2.777 -0.971; N -0.113 -1.458 -1.408; C 0.167 -1.407 -2.819; H 0.275 -3.522 -1.161; H -1.423 -3.118 -1.478; H -0.713 -2.791 0.106; H -0.713 -1.683 -3.418; H 0.977 -2.097 -3.099; H 0.467 -0.401 -3.118; C -0.057 3.053 -0.871; N 0.569 1.758 -0.828; C 1.899 1.758 -1.391; H 0.523 3.807 -0.319; H -0.165 3.417 -1.903; H -1.054 3.014 -0.427; H 2.356 0.760 -1.324; H 1.895 2.031 -2.456; H 2.571 2.452 -0.869; C 1.814 -1.459 3.605; C 0.730 -0.943 2.730; O 1.136 -0.593 1.491; C -0.592 -0.826 3.142; C -1.689 -0.366 2.424; C -3.063 -0.284 2.980; O -1.579 0.055 1.142; H 1.437 -1.727 4.591; H 2.284 -2.343 3.160; H 2.604 -0.710 3.726; H -0.794 -1.132 4.161; H -3.432 0.747 2.956; H -3.095 -0.638 4.010; H -3.760 -0.883 2.384"}}, {"species": "NMe2", "name": "dimethylaminyl radical", "formula": "C2H6N", "smiles": "C[N]C", "spin": "doublet", "⟨S²⟩_in_ωB97M-V": 0.754}], "run_times": ["search over shapes, conformers and spins, with the learned potential OrbMol-v2, 3 runs (9 to 42 atoms): 11 to 543 s each on 4 vCPUs (AMD EPYC).", "PBE0-D3(BJ) relaxations and vibrations, in the DFT code, 2 runs (33 to 42 atoms): 1,047 to 1,293 s each on 16 vCPUs (AMD EPYC).", "single points in four functionals, with PBE0's charges and bond orders, in the DFT code, 3 runs (33 to 42 atoms): 312 to 549 s each on 16 vCPUs (AMD EPYC, Intel Xeon).", "PBE0-D3(BJ) relaxation along soft imaginary modes, and vibrations, in the DFT code (33 atoms): 4,247 s on 16 vCPUs (Intel Xeon).", "PBE0-D3(BJ) relaxations and vibrations, in the DFT code (9 atoms): 16 s on 4 vCPUs (AMD EPYC).", "single points in four functionals, with PBE0's charges and bond orders, in the DFT code (9 atoms): 31 s on 4 vCPUs (AMD EPYC).", "PBE0 single points without and with spin–orbit coupling, in the DFT code, 2 runs (33 to 42 atoms): 56 to 400 s each on 16 vCPUs (AMD EPYC, Intel Xeon).", "PBE0 single points without and with spin–orbit coupling, in the DFT code (9 atoms): 23 s on 4 vCPUs (AMD EPYC).", "PBE0-D3(BJ) single points of the two unrelaxed fragments, in the DFT code (33 atoms): 38 s on 16 vCPUs (AMD EPYC)."]}